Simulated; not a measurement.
{"formula": "Bi4GeTe7", "space_group": "P-3m1", "property": "point defect", "of": {"defect": "Bi vacancy", "site": ["Bi", "2d", "1/3", "2/3", 0.1523]}, "method": {"name": "r²SCAN+rVV10 supercell at one k-point, searched from several starting structures in PBEsol, corrected for its size, and set against HSE06's band edges", "program": "VASP 6.6.1, with our DFT code for the band edges and the permittivity, and pydefect 0.10.1 for the correction", "known_error": "This sort of defect wasn't checked systematically, but donors' levels deeper than 0.1 eV were 0.4 eV from measured ones on average, and anion vacancies' 0.6 eV; formation energies were 0.5 eV off for Schottky and Frenkel pairs, nearly all in halides, and a like calculation of neutral oxygen vacancies was 0.8 eV off."}, "notes": ["At a charge of −1 or above, the vacancy's holes can bond the anions around it in many ways. So further starting structures brought those anions together, or moved one towards the empty site. The most promising new structures, if any, were also relaxed in r²SCAN+rVV10, and count where it finds them clearly lower. A still lower one isn't ruled out.", "The remaining notes are on the crystal's structure and ground state.", "Without spin–orbit coupling, the gap in r²SCAN+rVV10 of a compound of Pb, Bi or Po can be far wider than the real one, as it is in PbTe and Bi₂Te₃.", "With spin–orbit coupling a gap in r²SCAN+rVV10 is usually too narrow, so it needn't be nearer the real one than the gap without."], "caution": "Some of these results are doubtful; see the notes after them.", "structure": {"cell": {"a": 4.359, "c": 24.436}, "sites": [["Bi", "2d", "1/3", "2/3", 0.1523], ["Bi", "2d", "1/3", "2/3", 0.4159], ["Ge", "1a", 0, 0, 0], ["Te", "1b", 0, 0, 0.5], ["Te", "2c", 0, 0, 0.2231], ["Te", "2d", "1/3", "2/3", 0.6549], ["Te", "2d", "1/3", "2/3", 0.9329]], "relaxed_in": "r²SCAN+rVV10", "starting_structure": "a calculated one from the Materials Project"}, "values": {"host_band_gap_eV": 0.95, "stable_charges": [1, -3], "transition_levels": [{"charges": "+1/-3", "above_valence_band_eV": 0.19, "below_conduction_band_eV": 0.77}], "formation_energy_with_fermi_level_at_valence_band_top_eV": {"+1": 1.0, "0": 1.68, "-3": 1.74}, "formation_energy_with_fermi_level_in_mid_gap_eV": 0.31, "growth_for_these_energies": {"favours_the_defect": "most", "chemical_potentials_from_elements_at_0_K_eV": {"Bi": -0.39}, "in_equilibrium_with": ["the phases into which the crystal would decompose, in its place", "elemental Ge", "solid Bi₂Te₃ from the Materials Project", "solid BiGeTe₃ (structure by analogy)"]}}, "ground_state": {"method": "r²SCAN+rVV10", "program": "our DFT code", "energy_above_hull_meV_per_atom": 11, "magnetic_order": "none"}, "notes_on_the_results": {"notes": ["Charges from +1 to −3 were calculated, in a supercell of 84 atoms whose images lie 11.5 Å apart. There, at one mean-value k-point, away from Γ, VASP relaxed 31 defect structures with PBEsol, and then, with r²SCAN+rVV10, the best at each charge that the defect held. A relaxation stops, often at its first step in the second functional, once it is predicted to gain under 4 meV more in the first or 8 meV in the second, and that gain is counted. One that runs out of steps may have up to 50 meV left. The size correction (after Kumagai and Oba) uses a static permittivity taken as 28 to over 200 by axis. In our DFT code's perturbation theory with r²SCAN a polar vibration is too near zero in frequency to fix the permittivity, and that vibration is taken as real and very soft. Of two sites it is on the one that is lowest at a charge of −3, by 0.28 eV in PBEsol. Its other charges were started only there, and on another site its levels may differ.", "Aligned by the mean electrostatic potential, HSE06's valence-band top lies 0.14 eV below r²SCAN+rVV10's, and its conduction-band bottom 0.03 eV above r²SCAN+rVV10's, whose gap is 0.79 eV with the supercell's settings. Spin–orbit coupling is left out, and may narrow that gap by up to about 1 eV. Unless it is said below, a deep level stays put while those edges move, so its depth changes by that edge's shift.", "The level (+1/−3) takes more than one electron at once (negative U), and there the charge 0 lies 0.50 eV higher, −1 lies 0.36 eV higher by a hydrogen-like estimate and −2 lies 0.18 eV higher by a hydrogen-like estimate.", "At a charge of −3, its 6 nearest Te (at first 3.05 to 3.27 Å away) move about 0.05 Å inwards. At a charge of +1, one Te atom nearby moves 2.8 Å, into the empty site, and then has 4 Te at 2.89 to 3.27 Å.", "At a charge of −1 it or the atoms near it can rearrange, but the best such structure that was found misses being stable by 0.57 eV where it comes nearest: its 6 nearest Te (at first 3.05 to 3.27 Å away) move by up to 0.1 Å outwards and 0.8 Å inwards, and two Te have formed a bond of 2.81 Å.", "These energies put the crystal 11 meV per atom above its competing phases of other formulas, which is within the functional's error, so it is taken as level with them, which narrows the chemical potentials' range or fixes them.", "With the Fermi level less than 0.37 eV below the conduction-band bottom its energy is below zero, so it would form until it had pushed the Fermi level back.", "At a charge of +1 it has in effect become Te on Bi's site beside a vacancy of Te. No barrier to that change was calculated, so a plain vacancy may persist, with other levels. Only the nearest neighbours are listed, so longer bonds may be left out."]}, "run_times": {"this_property": ["Our DFT code, r²SCAN single point, 2 runs (12 atoms): 7 s (27 k-points) and 13 s (144 k-points) on 4 vCPUs (AMD EPYC).", "Our DFT code, r²SCAN single point with band energies (12 atoms, 98 k-points, bands at 39 k-points): 8 s on 16 vCPUs (AMD EPYC).", "Our DFT code, r²SCAN single point with band energies, 2 runs (12 atoms, 98 k-points): 11 s (bands at 3 k-points) and 43 s (bands at 4 k-points) on 4 vCPUs.", "Our DFT code, HSE06 single point with band energies (12 atoms, 36 k-points, bands at 5 k-points): 1.9 min on 16 vCPUs (AMD EPYC).", "Our DFT code, r²SCAN DFPT Γ-point phonons, permittivity and Born charges with their ground state (12 atoms, 98 k-points, 363-point k-mesh for the density and further k-points of its own for the field's response): 2.9 min on 16 vCPUs (AMD EPYC).", "Our DFT code, r²SCAN DFPT Γ-point phonons with their ground state (12 atoms, 288 k-points): 3.2 min on 16 vCPUs (AMD EPYC).", "pydefect, finite-size charge corrections, 34 runs: 3 to 5 s each on 4 vCPUs, summing to 2.0 min.", "Its runs, timed or not, include those on the perfect crystal, and any on an element, but not those behind its hull of competing phases."]}}